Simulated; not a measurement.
{"formula": "Ba2LaFeO5", "space_group": "P2_1/c", "property": "Bader charges", "method": {"name": "r²SCAN+U (U = 2.5 eV on Fe), with Bader's analysis of the density", "program": "our DFT code", "known_error": "In our tests on over 100 crystals, our DFT code's and VASP's mean charges of an element differed by 0.01 e in the median, and by about 0.3 e at most, in perchlorates, where our DFT code's match a calculation with all the electrons."}, "notes": ["Sites are numbered by element in the order of the structure's list, and are given only where an element's atoms differ by 0.05 e or more.", "A Bader charge is not an oxidation state: in a salt it's usually smaller, and in an alloy it also counts how the atoms share the space.", "Our own script averages the atoms' charges, and gives any maximum of the density on a bond between two like atoms of a non-metal or metalloid to those atoms.", "The remaining notes are on the crystal's structure and ground state.", "In our tests on oxides, the gap in r²SCAN with a U missed measured ones by 0.5 eV on average, and was about as often too wide as too narrow.", "r²SCAN+U can choose the wrong magnetic order, or give one to a crystal that really has none."], "values": {"mean_charges_e": {"Ba": 1.55, "La": 2.09, "Fe": 1.71, "O": -1.38}, "charges_of_unlike_sites_e": {"O1": -1.41, "O2": -1.38, "O3": -1.35, "O4": -1.38, "O5": -1.39}, "mean_basin_volumes_Å3": {"Ba": 24.4, "La": 18.9, "Fe": 9.9, "O": 16.1}}, "structure": {"cell": {"a": 7.789, "b": 6.21, "c": 14.976, "beta": 119.14}, "sites": [["Ba", "4e", 0.0997, 0.244, 0.1221], ["Ba", "4e", 0.351, 0.7446, 0.3141], ["La", "4e", 0.1792, 0.2387, 0.8846], ["Fe", "4e", 0.3358, 0.7248, 0.0781], ["O", "4e", 0.0264, 0.5222, 0.7683], ["O", "4e", 0.1281, 0.7134, 0.6067], ["O", "4e", 0.2772, 0.6129, 0.4614], ["O", "4e", 0.3146, 0.0725, 0.5456], ["O", "4e", 0.4122, 0.2188, 0.8105]], "relaxed_in": "r²SCAN+U (U = 2.5 eV on Fe)", "starting_structure": "a guess, made by putting other elements into another crystal's structure, and relaxing or resizing it with learned potentials"}, "ground_state": {"method": "r²SCAN+U", "program": "our DFT code", "energy_above_hull_meV_per_atom": 4, "magnetic_order": "antiferromagnetic"}, "run_times": {"this_property": ["Our DFT code, r²SCAN+U single point with Bader charges (36 atoms, 60 k-points, spin-polarised): 2.1 min on 16 vCPUs (AMD EPYC)."]}}